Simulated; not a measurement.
{"formula": "Rh8Zn5B4", "space_group": "Cmmm", "property": "surface energy and work function", "of": {"face": "(0 1 0)", "terminations": ["3 Zn, with 2 Rh at 1.57 Å beneath it as cut", "2 Rh, with Rh at 0.49 Å beneath it as cut"]}, "method": {"name": "r²SCAN on a slab", "program": "dft", "known_error": "In our r²SCAN tests, work functions were 0.2 eV too low on average and up to 0.7 (37 faces of 16 crystals), and five elements' mean surface energies within 21% of measurement; compounds' are untested."}, "notes": ["The surface stress is rough: in our test on one face of a metal, it went from 0.8 to 1.9 N/m with the mesh and the thickness.", "The cut breaks 50.2 Rh–Zn (2.57 to 2.79 Å) and 8.4 Zn–B (2.65 Å) bonds per nm², for the two new faces together.", "The slab's two sides differ, so its energy and stress are their means, and any pair of numbers is in the order of the terminations.", "The slab is bare and stoichiometric. A learned potential (PET-OMat) chose its cut and starting positions, from which r²SCAN relaxed it, with its middle held. A reconstruction may have been missed, and no other thickness was tried."], "structure": {"cell": {"a": 8.422, "b": 16.947, "c": 2.838}, "sites": [["Rh", "4e", 0.25, 0.25, 0], ["Rh", "4i", 0, 0.1219, 0], ["Rh", "8p", 0.1736, 0.4072, 0], ["Zn", "2c", 0.5, 0, 0.5], ["Zn", "4h", 0.1466, 0, 0.5], ["Zn", "4j", 0, 0.304, 0.5], ["B", "8q", 0.1879, 0.155, 0.5]], "relaxed_in": "r²SCAN", "starting_structure": "a calculated one from the Materials Project", "slab": {"atoms": 34, "thickness_A": 16.9, "surface_cell": {"a": 2.84, "b": 8.42, "gamma": 90.0}}}, "values": {"mean_surface_energy_J_per_m2": 1.85, "work_function_eV": [3.84, 4.42], "mean_tensile_surface_stress_averaged_over_directions_N_per_m": 0.9, "outer_atoms_move_out_from_slab_middle_A": [{"Zn": -0.03}, {"Rh": -0.07}]}, "ground_state": {"method": "r²SCAN", "program": "dft", "energy_above_hull_meV_per_atom": 5, "magnetic_order": "none"}, "notes_on_the_results": {"notes": ["Another cut of this face gives 1.83 J/m²."]}, "run_times": {"this_property": ["The learned potential PET-OMat, first guess at the structure, which DFT may not use (17 atoms): 8 s on 4 vCPUs (AMD EPYC).", "The learned potential PET-OMat, screening and relaxations of candidate slabs, 3 runs (at most 112 atoms): from 1.9 min (1 face) to 5.6 min (13 faces) on 16 vCPUs (AMD EPYC), summing to 9.3 min.", "r²SCAN relaxation in a fixed cell, 6 runs (cell with vacuum): from 45 s (34 atoms, 65 k-points, 5 steps) to 99 s (68 atoms, 39 k-points, 6 steps) on 16 vCPUs (AMD EPYC), summing to 7.7 min.", "r²SCAN single point, 10 runs: from 34 s (17 atoms, 1,120 k-points) to 2.2 min (51 atoms, 80 k-points, cell with vacuum) on 16 vCPUs, summing to 12 min.", "Together these used 7.9 vCPU-hours.", "These runs were for 6 cuts of its faces together."]}}